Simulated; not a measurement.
{"formula": "Ag2BeSnS4", "space_group": "I-4", "property": "lattice thermal conductivity", "of": {"temperature_K": 600}, "method": {"name": "the phonons' Boltzmann equation with three-phonon, four-phonon and isotope scattering, and wave-like tunnelling between branches, on forces from r²SCAN", "program": "The DFT code, phono3py 4.13 and FourPhonon 1.3, with our own scripts for the force constants", "known_error": "In our tests near 300 K, some in PBEsol, crystals that were too anharmonic for this method or had imaginary modes came out at 0.3 to 4 times the measured value."}, "notes": ["The crystal is taken as perfectly ordered, and any mixing of its elements on one kind of site, as in a solid solution, would usually lower the conductivity, and greatly if their masses differ widely.", "An element's sites are numbered in the order in which the structure lists them.", "Wavevectors q are in the reciprocal axes of the conventional cell.", "The values leave out spin–orbit coupling.", "The remaining notes are on the crystal's structure and ground state.", "r²SCAN puts Cu's and Ag's filled d levels too high, so such a compound's gap is typically 0.6 to 1.1 eV too narrow, and can close."], "caution": "Some of these results are doubtful; see the notes after them.", "values": {"conductivity_W_per_m_K": null}, "structure": {"cell": {"a": 5.734, "c": 10.32}, "sites": [["Ag", "2a", 0, 0, 0], ["Ag", "2c", 0, 0.5, 0.25], ["Be", "2b", 0, 0, 0.5], ["Sn", "2d", 0, 0.5, 0.75], ["S", "8g", 0.2079, 0.2273, 0.6133]], "relaxed_in": "r²SCAN", "starting_structure": "a calculated one from the Alexandria database"}, "ground_state": {"method": "r²SCAN", "program": "dft", "energy_above_hull_meV_per_atom": 2, "magnetic_order": "none"}, "notes_on_the_results": {"notes": ["The conductivity isn't settled, since in displacements as large as thermal motion's at 600 K the cubic forces are 30.3% of the harmonic ones, and we trust force constants of the lattice at rest only up to 30%. The fitted force constants give no imaginary phonon.", "Its phonons' widths are on average 8.5% of their frequencies, where we trust this perturbation theory only up to 8%. Without four-phonon scattering, whose calculated rates are unsure once they are so high, the mean width would be 5.0%. The solution itself came to 0.50 W/(m K), as a mean over directions. That and the figures below may be far off, and count as no values. In our tests, crystals that were too anharmonic mostly came out at 0.4 to 0.9 times their measured conductivities, but CuI at 4 times. The force constants were fitted to the forces in 178 randomly displaced supercells, with Born charges found by perturbation theory with r²SCAN.", "By direction, the solution came to 0.54 W/(m K) in the plane of a and b, and 0.44 along c.", "The heat capacity is 1.89 MJ/(m³ K). In displacements as large as classical thermal motion's, the cubic forces are 30% of the harmonic ones. The strongest bonds set that figure, which says little of a loosely held atom. Over all the modes, most of which carry little heat, the phonons' widths are on average 8.5% of their frequencies, and would be 5.0% without four-phonon scattering. Four-phonon collisions make 45% of the scattering of those that carry the heat.", "Half of the heat is carried by phonons below 29 cm⁻¹, and nine tenths below 105, in a spectrum that reaches 531 and whose widest gap runs from 371 to 468. Half is carried by free paths of over 6.0 nm, in modes that hold 0.62% of the heat capacity. Half is carried by phonons that are faster than 1.6 km/s, and half by those that live longer than 3.4 ps. These medians follow whichever modes still carry the heat, so more scattering can raise them.", "By frequency, in steps of 25 cm⁻¹ from zero, the shares of the heat are 39, 34, 12, 4, 3, 0, 0, 1, 2 and 1%, with 4% above 250. By branch, counted from the lowest at each wavevector, the first 6 carry 25, 29, 14, 4, 7 and 5%, and the other 18 together 15%.", "These are the 8 modes with the largest shares of the heat on this mesh of 1,210 wavevectors, each with its number of equivalent wavevectors, its frequency, speed and lifetime, and their joint share: branch 2 at q = (1/11, 0, 0), ×4, 13 cm⁻¹, 2.4 km/s, 44 ps, 10.3%; branch 3 at q = (1/11, 0, 0), ×4, 23 cm⁻¹, 4.2 km/s, 6.5 ps, 4.8%; branch 1 at q = (1/11, 0, 1/5), ×8, 14 cm⁻¹, 1.6 km/s, 22 ps, 4.7%; branch 3 at q = (0, 0, 1/5), ×2, 26 cm⁻¹, 3.6 km/s, 12 ps, 4.2%; branch 2 at q = (2/11, 0, 0), ×4, 25 cm⁻¹, 2.1 km/s, 18 ps, 2.5%; branch 1 at q = (1/11, 1/11, 1/5), ×8, 18 cm⁻¹, 1.7 km/s, 12 ps, 2.5%; branch 1 at q = (1/11, 0, 0), ×4, 11 cm⁻¹, 2.0 km/s, 12 ps, 2.0%; branch 2 at q = (1/11, 0, 1/5), ×8, 20 cm⁻¹, 2.2 km/s, 5.1 ps, 2.0%. The modes nearest Γ also stand for the longer waves that the mesh misses, so their shares, and those of the lowest frequencies, depend on the mesh. The four-phonon rates are sampled at random, so the lifetime and share of a mode that is scattered mostly that way can be far off.", "It would be 66% higher without four-phonon scattering, the same with one isotope of each element, and the same by relaxation times, which treat every collision as resisting the flow. Tunnelling between modes gives 36% of it, or 0.18 W/(m K), which is left out of the shares of the heat above. Our own correction for the longest sound waves, which phono3py's mesh samples poorly, gives 9% of the conductivity. In grains of 100 nm, whose walls scatter every phonon, it is 0.45 W/(m K), or 90% as much. Of the heat in those grains, tunnelling aside, half is carried below 34 cm⁻¹ and nine tenths below 110, and the lowest three branches carry 63%. With the bulk crystal's tunnelling, the conductivity within such a grain is 0.48 W/(m K) along a, 0.48 along b and 0.40 along c. Tunnelling isn't calculated again for the mean values without four-phonon scattering, with one isotope of each element and in grains, but is held at 0.18 W/(m K).", "By the fitted force constants, the lowest optical mode at Γ is 36 cm⁻¹, moving the atoms mostly perpendicular to c, with 82% of its kinetic energy on Ag (44% on Ag1 and 38% on Ag2) and 14% on S; and the lowest mode of the waves that double the cell, at q = (1/2, 0, 1/2), is 34 cm⁻¹, with 71% of its kinetic energy on Ag (47% on Ag1 and 24% on Ag2), 15% on S and 14% on Sn. Under 40 cm⁻¹ the fit can be off by tens of cm⁻¹, and can hide a weak instability.", "At 600 K its phonons are strongly damped. Heat then also shifts their frequencies, which is left out, and can change the value by a third or more.", "A separate calculation of its harmonic spectrum, by frozen waves, found no imaginary mode at its own wavevectors."]}, "run_times": {"this_property": ["Drawing of randomly displaced supercells: 1 s on 4 vCPUs (AMD EPYC).", "r²SCAN single point, 66 runs: from 8 s (40 atoms, 9 k-points) to 17 s (40 atoms, 12 k-points) on 16 vCPUs (AMD EPYC), summing to 12 min.", "r²SCAN single point, 116 runs: from 13 s (24 atoms, 12 k-points) to 42 s (32 atoms, 12 k-points) on 4 vCPUs, summing to 46 min.", "r²SCAN DFPT permittivity and Born charges with their ground state (8 atoms, 128 k-points, further k-points of its own for the field's response): 26 s on 16 vCPUs (AMD EPYC).", "phono3py and FourPhonon, phonon Boltzmann transport with three-phonon scattering and randomly sampled four-phonon processes, after a fit of force constants to given forces (8 atoms, 1,210 three-phonon q-points): 3.2 min on 16 vCPUs (AMD EPYC).", "Together these used 7.3 vCPU-hours."]}}